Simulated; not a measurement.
{"formula": "Tl2CaTa2O7", "space_group": "C2/m", "property": "spin–orbit splittings at the band edges", "method": {"name": "r²SCAN with spin–orbit coupling", "program": "dft", "known_error": "In our tests on 11 semiconductors with no atom heavier than tellurium, r²SCAN's split-off energies were typically 5% under the measured ones (in Carrier and Wei, arXiv:cond-mat/0403409), while its gaps are usually too narrow, and its spin splittings have had only one test against measurement (Sakano et al., arXiv:1205.3005)."}, "notes": ["The bands, and so the gap, were made self-consistent with spin–orbit coupling, with no atom moved.", "The crystal has an inversion, which with time reversal keeps every level twofold, so no band's spins are split.", "Coordinates of k are in the reciprocal axes of the conventional cell.", "The remaining notes are on the crystal's structure and ground state.", "The gap in r²SCAN+rVV10 is typically 20 to 30% too narrow, by our tests."], "caution": "The crystal's structure or ground state is in some doubt; see the notes after the results.", "structure": {"cell": {"a": 5.579, "b": 5.558, "c": 11.537, "beta": 100.86}, "sites": [["Tl", "4i", 0.1902, 0, 0.3963], ["Ca", "2a", 0, 0, 0], ["Ta", "4i", 0.4244, 0, 0.8192], ["O", "2b", 0, 0.5, 0], ["O", "4i", 0.3732, 0, 0.6538], ["O", "8j", 0.188, 0.2512, 0.8397]], "relaxed_in": "r²SCAN+rVV10", "starting_structure": "a calculated one from the Alexandria database"}, "values": {"r²SCAN_gap_without_the_coupling_eV": 2.13, "r²SCAN_gap_with_the_coupling_eV": 2.11, "valence_top_at": "zone-boundary point k = (0.5, 0.5, −0.5)", "conduction_bottom_at": "Γ", "valence_spin_splitting_meV": 0, "valence_spin_splitting_coefficient_α_eV_Å": 0, "conduction_spin_splitting_meV": 0, "conduction_spin_splitting_coefficient_α_eV_Å": 0}, "ground_state": {"method": "r²SCAN+rVV10", "program": "dft", "energy_above_hull_meV_per_atom": 20, "magnetic_order": "none"}, "notes_on_the_results": {"notes": ["Without the coupling, neither edge is a threefold level that lies clear of the other bands, so no split-off energy is given.", "The remaining notes are on the crystal's structure and ground state.", "The crystal's strongest bonds, judged by their lengths, formed layers before its relaxation, and now form a three-dimensional network."]}, "run_times": {"this_property": ["r²SCAN single point, 2 runs (12 atoms): 7 s (48 k-points) and 17 s (256 k-points) on 4 vCPUs (Intel Xeon).", "r²SCAN single point with band energies (12 atoms, 48 k-points, bands at 103 k-points): 7 s on 16 vCPUs (Intel Xeon).", "r²SCAN single point with band energies (12 atoms, 48 k-points, bands at 28 k-points): 9 s on 4 vCPUs (Intel Xeon).", "r²SCAN+SOC single point with band energies (12 atoms, 48 k-points, with a search for the band edges over many further k-points): 59 s on 16 vCPUs (Intel Xeon).", "Together these used 20 vCPU-minutes."]}}